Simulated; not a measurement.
{"material": "amorphous Zn₅₄Sn₄₆ oxide", "family": "amorphous oxide semiconductors", "design": {"base": "Zn", "second": "Sn", "second_percent": 46, "third": null, "third_percent": 0, "fourth": null, "fourth_percent": 0}, "nominal_atomic_percent": {"O": 59.35, "Sn": 18.7, "Zn": 21.95}, "method": "The learned potential PET-MAD-S 1.6 cooled 6 melts of about 100 atoms (starting temperature 3200 to 3800 K) at 70 to 84 K/ps, with its pressure corrected to DFT's, to 45% of their starting temperature, and then to 300 K in a few ps. r²SCAN+rVV10 then relaxed each glass's atoms and volume at 0 K. Springs kept the hot anions from pairing. So fast a quench leaves more disorder than a real glass has, and the composition may really crystallise or unmix. VASP then calculated the cells in r²SCAN+rVV10 at one k-point, without spin. A cell counts as relaxed if no force is over 0.15 eV/Å. A learned potential proposes how the ions follow a strain or a field, and directions in which it slides are pinned. That can leave one cell's modulus a fifth too high. The moduli are Voigt's averages, an upper bound. Neighbours are counted within 1.32 times the cation's usual distance to its three nearest anions, and their means are over the cations. The mean bond length averages each kind of bond's median. The formation energy is from the elements' crystals and molecules, whose runs had their own cutoff and k-meshes, with no correction. The electrons' responses are plain r²SCAN's. ε∞ is from our DFT code, by perturbation theory on a 3×3×3 mesh, with the cells as VASP had relaxed them. The ions' part of κ is VASP's, with Born charges from a finite field at one k-point. The spectrum is VASP's, of independent electrons on a 3×3×3 mesh, with the empty bands raised by HSE06's shift. Tauc's line is fitted where α is 30,000 to 200,000 per cm, and no gap is given where it ends well below the cells' lowest transitions. The index is at 633 nm, from our DFT code's ε∞, with that spectrum's dispersion.", "check_against_measurements": {"summary": "Against measurements on dense films and bulk glasses of oxides and oxynitrides, this method's mean error, and its root-mean-square error in a change, were: density 1% low and 5% (45 cases); Young's modulus 18% low and 21% (29 cases); index 1% high and 3% (34 cases); dielectric constant κ 3% low and 37% (76 cases); Tauc gap 13% low and 23% (31 cases, and 1 with no value). Over amorphous materials of all sorts, they were 1% high and 2% for 50 bond lengths, and 1% high and 13% for 53 coordination numbers. No formation energy or thermal conductivity was compared. Those cases had ε∞ from VASP's finite field at one k-point, so the index and κ with our DFT code's ε∞ haven't been compared with measurements.", "properties": {"density": {"bar": "met", "least_change_taken_as_resolved": "12%"}, "Young's modulus": {"bar": "missed, with an error in a change of 21% (23% among films), against a bar of 11% and 64% for predicting no change", "least_change_taken_as_resolved": "26%"}, "refractive index": {"bar": "missed, with an error in a change of 4.1% among films, against a bar of 3.5% and 19% for predicting no change", "least_change_taken_as_resolved": "7%"}, "dielectric constant κ": {"bar": "missed, with an error in a change of 37% (45% among films), against a bar of 15% and 90% for predicting no change", "least_change_taken_as_resolved": "57%"}, "mean bond length": {"bar": "missed, with an error in a change of 2.7% among films, against a bar of 2% and 22% for predicting no change", "least_change_taken_as_resolved": "4%"}, "mean coordination number": {"bar": "missed, with an error in a change of 13% (15% among films), against a bar of 10% and 69% for predicting no change", "least_change_taken_as_resolved": "17%"}}}, "density_g_per_cm3": {"mean": 6.243, "standard_error": 0.04, "cells": 6}, "youngs_modulus_gpa": {"mean": 114.874, "standard_error": 2.306, "cells": 6}, "refractive_index": {"mean": 2.131, "standard_error": 0.012, "cells": 4}, "static_dielectric_constant": {"mean": 14.514, "standard_error": 0.494, "cells": 4}, "mean_coordination": {"mean": 5.163, "standard_error": 0.027, "cells": 6}, "mean_bond_length_angstrom": {"mean": 2.045, "standard_error": 0.004, "cells": 6}, "formation_energy_ev_per_atom": {"mean": -1.675, "standard_error": 0.006, "cells": 6}, "reuss_lower_bound_on_youngs_modulus_gpa": 107.561, "neighbours": {"O": {"Sn": {"number": 1.835, "median_distance_angstrom": 2.07}, "Zn": {"number": 1.698, "median_distance_angstrom": 2.018}}, "Sn": {"O": {"number": 5.814, "median_distance_angstrom": 2.07}}, "Zn": {"O": {"number": 4.606, "median_distance_angstrom": 2.018}}}, "notes_on_the_results": {"remarks": ["HSE06's highest filled and lowest empty levels at Γ, which may be a defect's, lie 2.12, 1.92, 2.24, 2.35 eV apart in the cells. It puts the six levels on each side of the gap 1.20 eV further apart, on average, than r²SCAN does.", "No Tauc gap is given, since the fitted line ends below the cells' lowest transitions.", "The cells' own indices are 2.159, 2.141, 2.107, 2.119, and those cells' mean density is 6.236 g/cm³."]}, "run_times": ["r²SCAN response to a field in our DFT code, 4 runs (98 to 101 atoms): 26 to 32 s each on one H100."]}